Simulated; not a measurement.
{"formula": "TmHBrCl", "space_group": "P6_3mc", "property": "effective masses", "method": {"name": "r²SCAN+rVV10 without spin–orbit coupling or phonons, as the bare bands' conductivity masses, averaged over each edge's carriers at 300 K", "program": "Our DFT code and BoltzTraP2 26.3.1", "known_error": "We have no test with 4f electrons in the core, and in our tests against HSE06 with spin–orbit coupling, r²SCAN's mean masses were 8% off for the electrons of 12 semiconductors and 13% off for the holes of nine, which were mostly too light."}, "notes": ["A carrier's mass is the harmonic mean over directions.", "The distance to the next band is the least at one k-point, among the states within 0.1 eV of the edge.", "Real 4f levels, which are left out, can lie within the gap, and then take the place of a band edge.", "The remaining notes are on the crystal's structure and ground state.", "Tm is calculated as trivalent, with its 4f electrons held in the core, so their moment and levels are left out. Its PAW file is pslibrary's, regenerated with an added f projector that was set by agreement with VASP.", "Tm's empty 4f level may really lie below the conduction band, and narrow the gap.", "The gap in r²SCAN+rVV10 is usually too narrow, unless a real 4f level lies inside it."], "structure": {"cell": {"a": 3.692, "c": 13.44}, "sites": [["Tm", "2a", 0, 0, 0], ["H", "2b", "1/3", "2/3", 0.0013], ["Br", "2b", "1/3", "2/3", 0.6421], ["Cl", "2b", "1/3", "2/3", 0.3727]], "relaxed_in": "r²SCAN+rVV10", "starting_structure": "a calculated one from the Open Quantum Materials Database"}, "values": {"electron_mass_mₑ": 1.2, "electron_masses_by_direction_mₑ": {"in the ab plane": 1.3, "along c": 1.1}, "electron_density_of_states_mass_mₑ": 4.2, "effective_density_of_conduction_states_at_300_K_per_cm3": 2.1e+20, "conduction_bottom_at": "Γ", "distance_to_the_next_conduction_band_eV": 0.0, "hole_mass_mₑ": 1.5, "hole_masses_by_direction_mₑ": {"in the ab plane": 1.9, "along c": 1.0}, "hole_density_of_states_mass_mₑ": 2.6, "effective_density_of_valence_states_at_300_K_per_cm3": 1e+20, "valence_top_at": "Γ", "distance_to_the_next_valence_band_eV": 0.19}, "ground_state": {"method": "r²SCAN+rVV10", "program": "our DFT code", "energy_above_hull_meV_per_atom": 2, "magnetic_order_without_4f_moments": "none"}, "run_times": {"this_property": ["Our DFT code, r²SCAN+rVV10 single point with band energies, 3 runs (8 atoms, 72 k-points): from 17 s (bands at 97 k-points) to 27 s (bands at 32 k-points) on 4 vCPUs (Intel Xeon), summing to 62 s.", "Our DFT code, r²SCAN+rVV10 single point with band energies, 4 runs (8 atoms, 72 k-points): from 7 s to 14 s (both of those: bands at 320 k-points) on 16 vCPUs (Intel Xeon), summing to 42 s.", "BoltzTraP2, band interpolation and Boltzmann transport (8 atoms, 8 bands, 531 irreducible k-points): 21 s on 4 vCPUs (AMD EPYC).", "Together these used 17 vCPU-minutes."]}}